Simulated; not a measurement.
{"formula": "C11H10AgN3O3", "space_group": "P2/c", "property": "relaxed structure and formation energy", "method": {"name": "r²SCAN+rVV10", "program": "dft", "known_error": "On molecular and organic crystals with hydrogen in our tests, none with a Hubbard U, it put 14 formation energies 0.1 eV per atom below their measured enthalpies, and made volumes 5% too small, on average. Its competing phases and elements may have used one too. Put on one zero, their energies agreed within 0.13 meV per atom in nine of ten, but about one magnetic run in fifty ended in another state."}, "notes": ["The hull is built from a list of measured and predicted phases of these elements, in the same method. Most of those were relaxed by a learned potential and then loosely by DFT, which in a few left the potential's cell as it was.", "In our tests the cohesive energies of 22 transition metals missed by 0.4 eV per atom on average, and a compound carries its elements' errors in proportion.", "The formation energy leaves out zero-point energy, which matters with so much hydrogen.", "An organic compound can lie far above the hull and still keep, since its bonds change only over high barriers.", "The groups are judged by their atoms' distances, and leave out bonds to metals.", "A label such as C1 counts that element's sites, in the structure's order.", "The formation energy is relative to fcc Ag, graphite, O₂ molecules, N₂ molecules and H₂ molecules.", "Our list of phases has no other structure of this formula, so none was compared.", "r²SCAN+rVV10 puts Cu's and Ag's filled d levels too high, so such a compound's gap is typically 0.6 to 1.1 eV too narrow, and can close."], "structure": {"cell": {"a": 5.392, "b": 8.118, "c": 12.445, "beta": 93.45}, "sites": [["Ag", "2e", 0, 0.2559, 0.25], ["C", "2f", 0.5, 0.4887, 0.25], ["C", "4g", 0.2827, 0.3022, 0.9815], ["C", "4g", 0.2847, 0.3949, 0.0753], ["C", "4g", 0.3177, 0.2002, 0.4589], ["C", "4g", 0.4868, 0.2041, 0.9637], ["C", "4g", 0.4886, 0.3867, 0.1492], ["O", "2e", 0, 0.7324, 0.25], ["O", "4g", 0.0829, 0.0356, 0.6724], ["N", "2e", 0, 0.8869, 0.25], ["N", "4g", 0.3163, 0.2888, 0.3678], ["H", "4g", 0.1272, 0.3066, 0.9221], ["H", "4g", 0.1339, 0.4779, 0.0913], ["H", "4g", 0.1564, 0.1236, 0.4692], ["H", "4g", 0.3359, 0.4318, 0.7488], ["H", "4g", 0.4987, 0.1313, 0.8912]], "relaxed_in": "r²SCAN+rVV10", "before_relaxation": {"source": "a measured one from the Crystallography Open Database", "space_group": "P2/c", "cell": {"a": 5.477, "b": 8.37, "c": 12.711, "beta": 93.76}, "sites": [["Ag", "2e", 0, 0.2462, 0.25], ["C", "2f", 0.5, 0.4824, 0.25], ["C", "4g", 0.2891, 0.303, 0.9831], ["C", "4g", 0.2911, 0.3932, 0.0762], ["C", "4g", 0.3198, 0.1991, 0.4569], ["C", "4g", 0.4897, 0.2069, 0.9666], ["C", "4g", 0.4902, 0.3827, 0.1496], ["O", "2e", 0, 0.7336, 0.25], ["O", "4g", 0.0809, 0.0397, 0.6744], ["N", "2e", 0, 0.8839, 0.25], ["N", "4g", 0.319, 0.2859, 0.3658], ["H", "4g", 0.1536, 0.3075, 0.9325], ["H", "4g", 0.1572, 0.461, 0.089], ["H", "4g", 0.1849, 0.1311, 0.468], ["H", "4g", 0.3583, 0.4499, 0.7485], ["H", "4g", 0.4957, 0.1471, 0.9033]]}}, "values": {"formation_energy_eV_per_atom": -0.076, "energy_above_hull_meV_per_atom": 367, "cohesive_energy_eV_per_atom": 4.87, "band_gap_eV": 2.85, "gap_is_direct": false, "least_direct_gap_eV": 2.89, "density_g_per_cm3": 2.08, "volume_Å3_per_atom": 9.71, "magnetic_order": "none", "covalent_groups_of_non_metals_per_formula_unit": {"C11H10N2": 1, "NO3": 1}, "dimensions_of_bonding": 1, "is_polar": false, "nearest_neighbours_Å": {"C–H": 1.08, "O–N": 1.25, "C–N": 1.34, "Ag–N": 2.2}, "neighbours": {"Ag": "2 N at 2.20 Å (166° apart) and 2 O at 2.60 Å [AgN₂O₂, with angles of 49, 90, 102 and 166°]", "C1": "2 H at 1.09 Å (108° apart) and 2 C at 1.50 Å (C–C–C 113°)", "C2, C3 and C5": "1 H at 1.08 Å and 2 C at 1.38 to 1.39 Å (C–C–C 119 to 120°)", "C4": "1 H at 1.08 Å, 1 N at 1.34 Å and 1 C at 1.38 Å (N–C–C 123°)", "C6": "1 N at 1.34 Å and 2 C at 1.39 and 1.50 Å", "O1": "1 N at 1.25 Å", "O2": "1 N at 1.26 Å and 1 Ag at 2.60 Å (N–O–Ag 95°)", "N1": "3 O (1 at 1.25 and 2 at 1.26 Å)", "N2": "2 C at 1.34 Å (119° apart) and 1 Ag at 2.20 Å", "H1, H2, H3, H4 and H5": "1 C at 1.08 to 1.09 Å"}, "lowest_mixture_of_other_formulas": [{"formula": "NH4CH2O2N", "space_group": "Ibam", "share_of_atoms": 0.491, "formation_energy_eV_per_atom": -0.731, "structure_is_from": "the Materials Project"}, {"formula": "C", "share_of_atoms": 0.348}, {"formula": "NH3·H2O", "space_group": "Pbca", "share_of_atoms": 0.125, "formation_energy_eV_per_atom": -0.675}, {"formula": "Ag", "share_of_atoms": 0.036}], "energy_above_that_mixture_meV_per_atom": 367}, "measured": ["Measured at 168 K: a = 5.477 Å, b = 8.370 Å, c = 12.711 Å and β = 93.76° (Steel and Sumby, Dalton Transactions, 2003; COD 7013516). The relaxed volume is 6.5% smaller. In the measured cell, the relaxed fractional coordinates put every atom but H within 0.09 Å of its measured place, and every H within 0.21 Å. A measured place of H is often rough, above all where it was found with X-rays, which hardly see H and put it too near the atom that it is bonded to."], "notes_on_the_results": {"notes": ["DFT reaches this structure both by itself and after a learned potential has taken the relaxation's first steps. No distortion of lower symmetry was looked for, except any that an order of spins or orbitals brings, so the crystal may be unstable against one.", "Its volume ends 6% smaller than in the measured structure from which it began. The calculation leaves out thermal and zero-point expansion.", "The strongest bonds, judged by their lengths, form chains, and the shortest contact between those is O–H at 2.23 Å. Between atoms other than H it is C–O at 3.19 Å.", "No moments survive from a start with parallel spins.", "The band gap is indirect, from a point near k = (0.22, 0.5, 0.21) to a point near k = (0.04, 0.5, −0.37). At their nearest, the two edges' k-points lie 0.29 Å⁻¹ apart. The least direct gap lies at a point near k = (0, 0.5, 0.25). Here k is in the reciprocal axes of the conventional cell."]}, "run_times": {"relaxation_and_ground_state": ["The learned potential PET-MAD, first guess at the structure, which DFT may not use (56 atoms): 40 s on 4 vCPUs (AMD EPYC).", "r²SCAN+rVV10 single point, 2 runs (56 atoms, 24 k-points, spin-polarised): 16 to 33 s each on 16 vCPUs.", "r²SCAN+rVV10 relaxation, 3 runs (56 atoms): from 24 s (12 k-points, 10 steps) to 37 s (24 k-points, 12 steps) on 16 vCPUs (AMD EPYC), summing to 87 s.", "r²SCAN+rVV10 single point with band energies, 3 runs (56 atoms, 24 k-points): from 10 s (bands at 11 k-points) to 22 s (bands at 52 k-points) on 16 vCPUs (AMD EPYC), summing to 49 s.", "Together these used 52 vCPU-minutes."]}}